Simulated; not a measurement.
{"formula": "VFeNiAl", "space_group": "F-43m", "property": "band gap", "method": {"name": "HSE06, without phonons or spin–orbit coupling", "program": "dft", "known_error": "In our tests HSE06 closed several narrow gaps, of up to 0.3 eV, and an optical one of 0.75 eV. A zero can also be false where the real crystal has a lower symmetry."}, "notes": ["The remaining notes are on the crystal's structure and ground state.", "r²SCAN puts the magnetic metals Cr, Fe and Co too low in energy beside many of their compounds, so one that has been made can seem unstable, most of all where that element is among its competing phases.", "r²SCAN can give a metal moments that are too large, or that the real one lacks, and can choose the wrong order."], "caution": "Some of these results are doubtful; see the notes after them.", "structure": {"cell": {"a": 5.741}, "sites": [["V", "4a", 0, 0, 0], ["Fe", "4c", 0.25, 0.25, 0.25], ["Ni", "4d", 0.75, 0.75, 0.75], ["Al", "4b", 0.5, 0.5, 0.5]], "relaxed_in": "r²SCAN", "starting_structure": "a calculated one from the Open Quantum Materials Database"}, "values": {"band_gap_eV": 0.0}, "ground_state": {"method": "r²SCAN", "program": "dft", "energy_above_hull_meV_per_atom": 61, "band_gap_eV": 0.0, "magnetic_order": "ferromagnetic"}, "notes_on_the_results": {"notes": ["Neither spin has a gap at the Fermi level in HSE06.", "The moments change markedly in HSE06: one on V is 1.38 μB, against 0.29 μB in r²SCAN.", "In a metal a hybrid usually overstates the moments of d electrons, so the larger moment needn't be the right one."]}, "run_times": {"this_property": ["HSE06 single point with band energies (4 atoms, 7×7×7 k-mesh, bands at 7 k-points, spin-polarised): 70 s on 16 vCPUs (Intel Xeon).", "HSE06 single point (4 atoms, 7×7×7 k-mesh, spin-polarised): 46 s on 16 vCPUs (Intel Xeon).", "Together these used 31 vCPU-minutes."]}}